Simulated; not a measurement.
{"formula": "Au2SnAs", "space_group": "R-3m", "property": "relaxed structure and formation energy", "method": {"name": "r²SCAN", "program": "dft", "known_error": "On compounds other than oxides and halides in our tests, it missed measured formation enthalpies by 0.06 eV per atom and volumes by 1.6% on average. Its competing phases and elements may have used any of our builds. Put on one zero, their energies agreed within 0.13 meV per atom in nine of ten, but about one magnetic run in fifty ended in another state."}, "notes": ["A learned potential took the relaxation's first steps, and DFT finished it. No distortion of lower symmetry was looked for, except any that an order of spins or orbitals brings, so the crystal may be unstable against one.", "The values with spin–orbit coupling rest on a further run, with no atom moved. All the others leave it out.", "The hull is built from a list of measured and predicted phases of these elements, in the same method. Most of those were relaxed by a learned potential and then loosely by DFT, which in a few left the potential's cell as it was.", "In our tests the cohesive energies of 22 transition metals missed by 0.4 eV per atom on average, and a compound carries its elements' errors in proportion.", "The states at the Fermi level are averaged over about 0.1 eV.", "The formation energy is relative to fcc Au, grey Sn and black As (not its usual form).", "Our list of phases has no other structure of this formula, so none was compared.", "r²SCAN puts grey tin, the reference for Sn, about 0.1 eV per atom too far below white tin, the metal (against the real difference in Mehl et al., arXiv:2010.07168). So a metal's formation energy can be about 0.1 eV too high for each Sn atom, as our fit to measured intermetallics also finds, with a wide scatter. That changes its energy above the hull only where elemental Sn is a competing phase."], "structure": {"cell": {"a": 3.924, "c": 19.065}, "sites": [["Au", "6c", 0, 0, 0.2432], ["Sn", "3a", 0, 0, 0], ["As", "3b", 0, 0, 0.5]], "relaxed_in": "r²SCAN", "before_relaxation": {"source": "a calculated one from the Alexandria database", "space_group": "R-3m", "cell": {"a": 3.997, "c": 19.061}, "sites": [["Au", "6c", 0, 0, 0.2418], ["Sn", "3a", 0, 0, 0], ["As", "3b", 0, 0, 0.5]]}}, "values": {"formation_energy_eV_per_atom": 0.027, "energy_above_hull_meV_per_atom": 112, "cohesive_energy_eV_per_atom": 3.22, "band_gap_eV": 0.0, "states_at_fermi_level_per_eV_per_atom": 0.42, "unenhanced_sommerfeld_coefficient_mJ_per_K2_per_mol_of_atoms": 0.98, "density_g_per_cm3": 11.51, "volume_Å3_per_atom": 21.19, "magnetic_order": "none", "formation_energy_with_spin_orbit_eV_per_atom": 0.026, "band_gap_with_spin_orbit_eV": 0.0, "states_at_fermi_level_with_spin_orbit_per_eV_per_atom": 0.42, "dimensions_of_bonding": 3, "is_polar": false, "nearest_neighbours_Å": {"Au–As": 2.69, "Au–Sn": 2.84}, "neighbours": {"Au": "3 As at 2.69 Å and 3 Sn at 2.84 Å", "Sn": "6 Au at 2.84 Å [octahedron]", "As": "6 Au at 2.69 Å [AsAu₆ octahedron, angles 87 to 93°]"}, "shortest_distances_of_other_pairs_Å": {"Au–Au": 3.69, "Sn–Sn": 3.92}, "lowest_mixture_of_other_formulas": [{"formula": "AuSn", "space_group": "P6_3/mmc", "share_of_atoms": 0.5, "formation_energy_eV_per_atom": -0.13, "structure_is_from": "the Materials Project"}, {"formula": "Au2As3", "space_group": "C2/m", "share_of_atoms": 0.417, "formation_energy_eV_per_atom": -0.048, "structure_is_by_analogy": true}, {"formula": "Au", "share_of_atoms": 0.083}], "energy_above_that_mixture_meV_per_atom": 112}, "notes_on_the_results": {"notes": ["Through its 3 As, Au shares edges with 3 Au, and corners with 9 Au (Au–As–Au 93 to 180°). That count leaves out Sn.", "No lower state came from starting with parallel or opposed spins."]}, "run_times": {"relaxation_and_ground_state": ["The learned potential PET-MAD, first guess at the structure, which DFT may not use (4 atoms): 21 s on 4 vCPUs (AMD EPYC).", "r²SCAN single point, 8 runs: from 8 s (4 atoms, 392 k-points, spin-polarised, light settings) to 31 s (8 atoms, 196 k-points, spin-polarised, light settings) on 4 vCPUs (Intel Xeon), summing to 2.1 min.", "r²SCAN relaxation (4 atoms, 500 k-points, 6 steps): 12 s on 4 vCPUs (Intel Xeon).", "r²SCAN relaxation (4 atoms, 2,916 k-points, 7 steps): 19 s on 16 vCPUs (Intel Xeon).", "r²SCAN single point with band energies (4 atoms, 500 k-points, bands at 266 k-points): 7 s on 4 vCPUs (AMD EPYC).", "r²SCAN single point with density of states (4 atoms, 1,728 k-points): 17 s on 4 vCPUs (Intel Xeon).", "r²SCAN+SOC single point with density of states (4 atoms, 1,728 k-points): 25 s on 16 vCPUs (Intel Xeon).", "Together these used 24 vCPU-minutes."]}}